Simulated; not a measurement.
{"material": "amorphous Sb₃₀Ge₂₆Se₄₄", "nominal_atomic_percent": {"Ge": 26.0, "Sb": 30.0, "Se": 44.0}, "how_its_cells_were_made": "A learned potential (a NEP) cooled 6 melts of about 100 atoms (starting temperature 1200 K) at 0.7 K/ps, under 0.3 GPa, and another, PET-MAD, annealed them. VASP, in r²SCAN+rVV10 without spin, then relaxed each glass's atoms and volume at 0 K. The melts were cooled under a load, which was chosen to bring six trial glasses near their measured densities. So fast a quench leaves more disorder than a real glass has, and the composition may really crystallise or unmix.", "cell": "Number 1 of 6. One cell's values scatter about the glass's.", "atoms_in_the_cell": {"Ge": 26, "Sb": 30, "Se": 44}, "structure": {"method": "A learned potential's quench, last relaxed in r²SCAN+rVV10 by our DFT code.", "cubic_cell_side_angstrom": 14.266, "positions_angstrom": {"Ge": [[13.13, 3.04, 14.26], [7.51, 7.44, 6.41], [12.08, 1.7, 10.26], [0.8, 2.85, 8.56], [8.76, 7.36, 2.94], [5.82, 2.25, 11.46], [0.64, 6.79, 13.25], [7.55, 9.11, 1.64], [1.3, 2.37, 2.97], [5.54, 0.05, 4.75], [9.1, 10.74, 0.59], [5.53, 10.64, 4.18], [8.79, 8.58, 9.14], [5.47, 1.69, 8.02], [8.12, 14.14, 1.22], [13.22, 0.38, 6.46], [13.19, 2.83, 6.91], [5.49, 6.59, 7.63], [8.81, 11.84, 12.65], [2.27, 2.11, 5.3], [12.05, 13.61, 13.62], [11.08, 1.65, 13.78], [5.28, 11.26, 11.76], [9.57, 7.29, 13.89], [9.7, 2.22, 6.74], [8.81, 9.42, 5.66]], "Sb": [[2.01, 7.56, 1.14], [1.98, 7.66, 9.27], [4.77, 6.24, 11.75], [4.66, 0.67, 0.5], [7.77, 3.01, 3.99], [3.83, 9.16, 12.72], [1.72, 4.94, 2.36], [13.64, 11.84, 0.79], [0.91, 9.01, 5.51], [0.81, 2.17, 12.63], [13.75, 3.82, 10.63], [5.55, 12.24, 0.02], [2.02, 5.58, 11.3], [12.69, 8.06, 6.77], [13.24, 5.19, 5.58], [1.59, 13.99, 6.42], [2.93, 3.82, 7.3], [12.06, 13.7, 8.71], [3.05, 10.8, 0.66], [12.87, 10.93, 7.36], [1.62, 6.11, 6.17], [7.53, 5.06, 8.92], [1.52, 9.85, 11.11], [13.12, 5.62, 2.69], [1.76, 0.55, 1.01], [9.68, 13.77, 6.99], [11.5, 13.78, 4.65], [5.39, 5.0, 0.02], [5.84, 10.61, 8.13], [10.4, 6.4, 11.45]], "Se": [[7.01, 0.99, 9.82], [9.55, 1.92, 1.26], [5.22, 8.4, 9.35], [11.06, 12.19, 11.91], [10.1, 12.57, 1.67], [13.17, 2.63, 2.45], [9.54, 5.7, 1.45], [13.71, 7.01, 8.93], [10.46, 8.46, 4.19], [4.47, 12.65, 3.42], [1.62, 0.59, 8.87], [7.35, 3.11, 6.63], [7.84, 0.37, 4.22], [4.46, 2.07, 4.14], [5.38, 13.68, 6.99], [10.27, 3.18, 4.61], [5.26, 9.09, 2.37], [4.19, 11.98, 9.72], [4.08, 0.81, 12.21], [3.15, 3.74, 0.19], [10.78, 8.77, 10.56], [7.01, 3.19, 13.29], [12.48, 11.36, 4.79], [9.8, 10.52, 7.49], [13.86, 8.79, 12.5], [10.88, 9.14, 0.39], [10.16, 2.19, 11.66], [4.46, 9.68, 6.04], [3.29, 5.87, 4.18], [7.17, 6.26, 4.33], [7.8, 13.93, 12.95], [13.61, 0.11, 11.83], [7.82, 11.17, 4.33], [1.38, 12.28, 13.47], [7.27, 8.02, 13.78], [1.29, 10.62, 7.52], [7.53, 10.66, 11.01], [4.96, 4.05, 10.15], [0.61, 13.16, 2.69], [12.88, 5.46, 13.93], [14.14, 8.13, 2.49], [9.47, 6.49, 7.5], [11.18, 3.41, 8.26], [7.84, 6.59, 11.01]]}}, "density": {"method": "The volume that VASP's r²SCAN+rVV10 gave after the learned potential's quench.", "known_error": "It was about 4% under the measured density in 32 chalcogenide glasses and films.", "g_per_cm3": 5.16}, "thermal_conductivity": {"method": "Calculated by the harmonic theory of Allen and Feldman, in r²SCAN+rVV10 without spin, by our plane-wave PAW DFT code. That relaxed the cell's atoms again at its volume, to 0.003 eV/Å, and found its force constants by perturbation theory, at 300 eV and Γ. They were interpolated to 4×4×4 wavevectors. The long-ranged forces of the Born charges are left out in this cell, and the levels there are smeared by 0.05 eV. A mode's diffusivity sums its couplings to the others by the heat flux, and we gave that sum's delta function a Gaussian's standard deviation of 0.37 meV, which is four spacings of the lower half of the modes. The modes have Bose–Einstein statistics, and the structure is frozen at every temperature. Anharmonicity, the long free paths of sound waves, any electrons' heat and a film's interfaces are left out.", "known_error": "It usually reads low, and it failed its check on changes. For about 35 chalcogenide glasses and films at room temperature, it gave a median of about 0.75 of the measured value, and 0.6 to 1.15 for eight in ten. Most bulk selenides read about 0.7, as did Ge₂Sb₂Te₅, the best-measured film, while one laboratory's films and two Te-rich glasses mostly read high. It followed the changes among bulk Ge–Ga–Se glasses, but among like tellurides it did worse than assuming none. Other temperatures are unchecked, and many such glasses soften or crystallise below 600 K.", "at_300_k_w_per_m_k": 0.151, "along_x_y_and_z_at_300_k_w_per_m_k": [0.131, 0.146, 0.177], "by_temperature_w_per_m_k": {"100 K": 0.138, "150 K": 0.146, "200 K": 0.149, "250 K": 0.15, "300 K": 0.151, "400 K": 0.152, "500 K": 0.152, "600 K": 0.152}, "notes_on_the_results": {"cautions": ["Its response to a field was very uneven, or off by over 10% by the program's estimate, so it was run again without the field."]}}, "run_times": ["r²SCAN+rVV10 relaxation, perturbation theory with a field and Allen–Feldman sums in our DFT code (100 atoms): 1,129 s on 16 vCPUs (AMD EPYC).", "r²SCAN+rVV10 relaxation, perturbation theory and Allen–Feldman sums in our DFT code (100 atoms): 1,038 s on 16 vCPUs (AMD EPYC)."]}